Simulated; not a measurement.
{"formula": "CdZnGa4S8", "space_group": "P-4", "property": "effective masses", "method": {"name": "r²SCAN without spin–orbit coupling or phonons, as the bare bands' conductivity masses, averaged over each edge's carriers at 300 K", "program": "The DFT code and BoltzTraP2 26.3.1", "known_error": "In our tests against HSE06 with spin–orbit coupling, r²SCAN's mean masses were 8% off for the electrons of 12 semiconductors and 13% off for the holes of nine, which were mostly too light."}, "notes": ["A carrier's mass is the harmonic mean over directions.", "The distance to the next band is the least at one k-point, among the states within 0.1 eV of the edge.", "The remaining notes are on the crystal's structure and ground state.", "The gap in r²SCAN is typically 20 to 30% too narrow, by our tests."], "structure": {"cell": {"a": 5.443, "c": 10.344}, "sites": [["Cd", "1a", 0, 0, 0], ["Zn", "1d", 0.5, 0.5, 0.5], ["Ga", "1b", 0, 0, 0.5], ["Ga", "1c", 0.5, 0.5, 0], ["Ga", "2g", 0, 0.5, 0.2545], ["S", "4h", 0.2443, 0.2434, 0.3729], ["S", "4h", 0.2665, 0.2701, 0.8617]], "relaxed_in": "r²SCAN", "starting_structure": "a calculated one from the Materials Project"}, "values": {"electron_mass_mₑ": 0.25, "electron_masses_by_direction_mₑ": {"in the ab plane": 0.24, "along c": 0.28}, "electron_density_of_states_mass_mₑ": 0.25, "effective_density_of_conduction_states_at_300_K_per_cm3": 3e+18, "conduction_bottom_at": "Γ", "distance_to_the_next_conduction_band_eV": 0.85, "hole_mass_mₑ": 1.2, "hole_masses_by_direction_mₑ": {"in the ab plane": 1.3, "along c": 1.2}, "hole_density_of_states_mass_mₑ": 4.2, "effective_density_of_valence_states_at_300_K_per_cm3": 2.2e+20, "valence_top_at": "Γ", "distance_to_the_next_valence_band_eV": 0.0}, "ground_state": {"method": "r²SCAN", "program": "dft", "energy_above_hull_meV_per_atom": 7, "magnetic_order": "none"}, "run_times": {"this_property": ["r²SCAN single point with band energies, 2 runs (14 atoms, 36 k-points): 6 s (bands at 1 k-point) and 22 s (bands at 36 k-points) on 4 vCPUs (AMD EPYC).", "r²SCAN single point with band energies, 5 runs (14 atoms, 36 k-points): from 21 s (bands at 262 k-points) to 29 s (bands at 259 k-points) on 16 vCPUs (AMD EPYC), summing to 2.1 min.", "BoltzTraP2, band interpolation and Boltzmann transport (14 atoms, 6 bands, 738 irreducible k-points): 17 s on 4 vCPUs (AMD EPYC).", "Together these used 37 vCPU-minutes."]}}